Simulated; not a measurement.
{"formula": "TlNpH2Cl8", "space_group": "P-1", "property": "effective masses", "method": {"name": "r²SCAN+rVV10 without spin–orbit coupling or phonons, as the bare bands' conductivity masses, averaged over each edge's carriers at 300 K", "program": "The DFT code and BoltzTraP2 26.3.1"}, "notes": ["A carrier's mass is the harmonic mean over directions.", "The distance to the next band is the least at one k-point, among the states within 0.1 eV of the edge.", "The moments are held in their order, which a real crystal may have lost at 300 K. Another order, even of nearly the same energy, can halve or double a heavy mass.", "Values are capped at 50 mₑ. A heavier mass is only rough, and the interpolation's noise can make it far too light.", "In reality an actinide's 5f bands are much changed by spin–orbit coupling and by correlation, which are left out, so the figures for any edge that is made of them are only a rough guide.", "The remaining notes are on the crystal's structure and ground state.", "A partly filled 5f shell has several states in r²SCAN, and a calculation can end in one that is up to 0.1 eV per atom above the lowest, with another gap and another ranking of the magnetic orders.", "The ground state's moments on neptunium are the spins alone, without the orbital moments that spin–orbit coupling brings. The real moments on neptunium, and their order, may be quite different, or they may vanish.", "r²SCAN puts the filled 5f levels of neptunium too high and the empty ones too low, so the real gap may be much wider than r²SCAN's, as it was by 1.5 to 2 eV in our tests of three dioxides. The ground state leaves out spin–orbit coupling, which may narrow its gap.", "r²SCAN+rVV10 can choose the wrong magnetic order, or give one to a crystal that really has none."], "caution": "Some of these results are doubtful; see the notes after them.", "structure": {"cell": {"a": 6.233, "b": 6.37, "c": 7.908, "alpha": 74.31, "beta": 81.86, "gamma": 82.22}, "sites": [["Tl", "1a", 0, 0, 0], ["Np", "1g", 0, 0.5, 0.5], ["H", "2i", 0.4012, 0.1595, 0.2747], ["Cl", "2i", 0.2204, 0.125, 0.5607], ["Cl", "2i", 0.323, 0.6742, 0.3232], ["Cl", "2i", 0.1112, 0.5492, 0.7787], ["Cl", "2i", 0.4475, 0.2138, 0.1043]], "relaxed_in": "r²SCAN+rVV10", "starting_structure": "a calculated one from the Alexandria database"}, "values": {"electron_mass_mₑ": 9.0, "electron_masses_by_direction_mₑ": {"along c": 3.0, "at 6° from [1−10]": "over 50", "at 16° from [110]": "over 50"}, "electron_density_of_states_mass_mₑ": 11, "effective_density_of_conduction_states_at_300_K_per_cm3": 8.8e+20, "distance_to_the_next_conduction_band_of_its_spin_eV": 0.01, "hole_mass_mₑ": "over 50", "hole_masses_by_direction_mₑ": {"along [1−10]": 40, "at 11° from [111]": "over 50", "at 3° from [11−1]": "over 50"}, "hole_density_of_states_mass_mₑ": 16, "effective_density_of_valence_states_at_300_K_per_cm3": 1.6e+21, "distance_to_the_next_valence_band_of_its_spin_eV": 0.28}, "ground_state": {"method": "r²SCAN+rVV10", "program": "dft", "energy_above_hull_meV_per_atom": 30, "magnetic_order": "antiferromagnetic"}, "notes_on_the_results": {"notes": ["Electrons: 3.03 mₑ along c, 380 at 6° from [1−10] and 940 at 16° from [110], with a harmonic mean of 8.98. Their density-of-states mass, with all bands and valleys, is 10.7 mₑ. At the edge's own wavevector, the next band of its spin lies 0.12 eV higher. Among the states within 0.1 eV of the edge, that vertical distance falls to about 0.01 eV.", "Holes: 39.8 mₑ along [1−10], 110 at 11° from [111] and 190 at 3° from [11−1], with a harmonic mean of 76. Their density-of-states mass, with all bands and valleys, is 15.7 mₑ. At the edge's own wavevector, the next band of its spin lies 0.34 eV lower. Among the states within 0.1 eV of the edge, that vertical distance falls to about 0.28 eV.", "HSE06 puts a band edge in another valley, so the masses may differ from these.", "The gap of these bands, 1.12 eV, is well under HSE06's, 2.61, so their edges may be other states than the real ones, or have other shapes.", "The magnetic cell is twice as large as the crystal's primitive cell. That folds the bands, so the next band can be the same one, brought from another wavevector.", "The remaining notes are on the crystal's structure and ground state.", "The crystal's relaxation moved far from the starting structure.", "The crystal's strongest bonds, judged by their lengths, formed chains before its relaxation, and now form a three-dimensional network.", "Relaxing the crystal in its magnetic order failed or led to another order, so its structure is not its own minimum."], "on_the_method": {"known_error": "We have no test on magnets or on bands as narrow as its electrons' and holes', whose masses depend strongly on the functional, and whose real carriers often hop as small polarons."}}, "run_times": {"this_property": ["r²SCAN+rVV10 single point with band energies, 6 runs (24 atoms, 72 k-points, spin-polarised): from 2.5 min (bands at 50 k-points) to 9.1 min (bands at 320 k-points) on 16 vCPUs, summing to 28 min.", "BoltzTraP2, band interpolation and Boltzmann transport (24 atoms, 12 bands, 269 irreducible k-points): 4 s on 4 vCPUs (AMD EPYC).", "Together these used 7.5 vCPU-hours."]}}